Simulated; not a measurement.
{"formula": "AmPN3", "space_group": "C222_1", "property": "band gap", "method": {"name": "HSE06, without phonons or spin–orbit coupling", "program": "our DFT code", "known_error": "We have no test on such magnets, and in our tests on four magnetic dioxides of actinides HSE06 missed the measured gap by 0.3 eV on average."}, "notes": ["The least direct gap is taken within one spin.", "With americium this gap may depend on the code: in our one test, of its diiodide, VASP's was 0.4 eV narrower than our DFT code's.", "HSE06's band edges were sought on its k-mesh, at points where the ground state's bands lie at or near their edges, and where its own levels pointed to a narrower gap. So a place that symmetry doesn't fix is usually taken from those bands, and is only rough.", "HSE06 with spin–orbit coupling isn't set up here for magnets.", "Spin–orbit coupling, which is left out, splits a partly filled f shell, and may change this gap markedly.", "Coordinates of k are in the reciprocal axes of the conventional cell.", "The remaining notes are on the crystal's structure and ground state.", "Rough estimates, from structures that learned potentials relaxed, put some other structures of this formula higher, and DFT didn't calculate them.", "Nearly all the compounds of Am from which the hull is built are copies of like elements' compounds, so a missing competing phase is likelier than usual.", "A partly filled 5f shell has several states in r²SCAN, and a calculation can end in one that is up to 0.1 eV per atom above the lowest, with another gap and another ranking of the magnetic orders. In our tests, r²SCAN's volumes for metals with moments on americium ran from 4 to 15% too large. In our tests against measurement, r²SCAN bound trivalent americium too weakly, by about 0.8 eV for each Am atom, and tetravalent by 0.4. So it can make americium divalent where it really isn't.", "The ground state's moments on americium are the spins alone, without the orbital moments that spin–orbit coupling brings. In trivalent americium, the usual kind, the orbital moment cancels the spin, so americium may really have no moment.", "DFT can miss strong correlation in the 5f bands of americium, so the real states at the Fermi level may be quite different.", "r²SCAN can give a metal moments that are too large, or that the real one lacks, and can choose the wrong order."], "caution": "The crystal's structure or ground state is in some doubt; see the notes after the results.", "structure": {"cell": {"a": 5.136, "b": 11.923, "c": 4.312}, "sites": [["Am", "4b", 0, 0.1641, 0.25], ["P", "4b", 0, 0.4195, 0.25], ["N", "4a", 0.6563, 0, 0], ["N", "8c", 0.2225, 0.3337, 0.3645]], "relaxed_in": "r²SCAN", "starting_structure": "a guess, made by putting other elements into another crystal's structure, with its cell estimated from like compounds, by learned potentials and a fit to DFT's volumes"}, "values": {"band_gap_eV": 1.06, "gap_type": "indirect", "valence_top_at": "near k = (0.37, 0.02, 0)", "conduction_bottom_at": "near k = (0.02, 0, 0.39)", "least_direct_gap_eV": 1.19, "least_direct_gap_at": "near k = (0.37, 0.02, 0)", "band_gap_with_spin_orbit_eV": null}, "ground_state": {"method": "r²SCAN", "program": "our DFT code", "energy_above_hull_meV_per_atom": 59, "band_gap_eV": 0.0, "band_gap_with_spin_orbit_eV": 0.0, "magnetic_order": "ferromagnetic"}, "notes_on_the_results": {"notes": ["Both edges belong to the majority spin.", "The structure was relaxed as a metal's, since r²SCAN leaves it no gap.", "The remaining notes are on the crystal's structure and ground state.", "The ground state's bands, in r²SCAN, touch or overlap only slightly, and that functional can close a real gap.", "Spin–orbit coupling takes the ground state's density of states at the Fermi level from 0.11 to 0.09 per eV per atom."]}, "run_times": {"this_property": ["Our DFT code, HSE06 single point with band energies, 2 runs (10 atoms, 189 k-points, bands at 12 k-points, spin-polarised): 8.2 to 10 min each on 16 vCPUs (Intel Xeon).", "Our DFT code, PBEsol+U single point, 2 runs (10 atoms, 24 k-points, spin-polarised): 13 to 17 s each on 4 vCPUs (Intel Xeon).", "Our DFT code, PBEsol+U search for the lowest filling of the orbitals (10 atoms, 24 k-points, spin-polarised, light settings): 14 s on 4 vCPUs (Intel Xeon).", "Together these used 5.0 vCPU-hours."]}}